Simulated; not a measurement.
{"formula": "BaLaMn2O5", "space_group": "P4/mmm", "property": "plasma frequency and Fermi velocity", "method": {"name": "r²SCAN+U (U = 1.7 eV on Mn)", "program": "The DFT code and BoltzTraP2 26.3.1", "known_error": "In our tests on 28 metals, its plasma frequencies missed the measured ones by 13% in the median and were mostly too high, most of all in the magnets Fe and FeSn, at 1.7 and 2.6 times the measured."}, "notes": ["BoltzTraP2 interpolated the bands from 400 irreducible k-points. The sums over the Fermi surface are at 300 K, without spin–orbit coupling. The plasma frequency is Drude's, unscreened. All electrons are taken to have one mean free path λ, which isn't calculated. Correlations that make electrons heavier are left out.", "These figures depend on the U, and this method can leave a real Mott insulator metallic.", "These are the figures of the magnetic order that is given, and can change much with that order.", "The remaining notes are on the crystal's structure and ground state.", "r²SCAN+U can choose the wrong magnetic order, or give one to a crystal that really has none."], "caution": "Some of these results are doubtful; see the notes after them.", "structure": {"cell": {"a": 4.002, "c": 7.776}, "sites": [["Ba", "1a", 0, 0, 0], ["La", "1b", 0, 0, 0.5], ["Mn", "2h", 0.5, 0.5, 0.2577], ["O", "1c", 0.5, 0.5, 0], ["O", "4i", 0, 0.5, 0.301]], "relaxed_in": "r²SCAN+U (U = 1.7 eV on Mn)", "starting_structure": "a calculated one from the Alexandria database"}, "values": {"plasma_frequency_eV": 2.63, "rms_fermi_velocity_1e5_m_per_s": 6.66, "resistivity_times_mean_free_path_1e-16_ohm_m2": 47.2, "lowest_plasma_frequency_eV": 0.02, "highest_plasma_frequency_eV": 3.22, "resistivity_times_mean_free_path_along_best_axis_1e-16_ohm_m2": 31.5, "resistivity_times_mean_free_path_along_worst_axis_1e-16_ohm_m2": null}, "ground_state": {"method": "r²SCAN+U", "program": "dft", "energy_above_hull_meV_per_atom": 0, "magnetic_order": "antiferromagnetic", "kind_of_order_is_decided_in_this_method": false}, "notes_on_the_results": {"notes": ["The plasma frequency is 3.22 eV in the ab plane and 0.02 along c, with a root mean square of 2.63. On their own k-mesh, these sums have 0.083 states per eV and atom at the Fermi level.", "The resistivity times λ is 31.5 × 10⁻¹⁶ Ω m² in the ab plane and over 100000 along c, with a harmonic mean of 47.2. A product of over 999 isn't given as a value, since it is only rough, and the k-mesh's noise can make it far too low.", "A plasma frequency under 0.2 eV may be mostly the k-mesh's noise.", "The remaining notes are on the crystal's structure and ground state.", "The crystal comes out as a metal with its U, which suits insulators: a U favours moments, and an order of charges or orbitals that would open a gap can be missed."]}, "run_times": {"this_property": ["r²SCAN+U single point with band energies, 5 runs (9 atoms, 720 k-points, spin-polarised): from 12 s (bands at 72 k-points) to 26 s (bands at 400 k-points) on 16 vCPUs (AMD EPYC), summing to 97 s.", "BoltzTraP2, band interpolation and Boltzmann transport, 3 runs (9 atoms, 2 bands): from 2 s (72 irreducible k-points) to 4 s (400 irreducible k-points) on 4 vCPUs (AMD EPYC), summing to 9 s.", "Together these used 26 vCPU-minutes."]}}